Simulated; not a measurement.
{"what": "the Si 2p and O 1s XPS lines at a defect", "defect": "Si in place of Zr", "place": "3.2 Å from the electrode's outer plane at interface 2, in the orthorhombic Hf₀.₅Zr₀.₅O₂", "stack": "orthorhombic Hf₀.₅Zr₀.₅O₂ between TiN(111) electrodes with 5.6 more O per nm²", "series": ["XPS lines: Si in place of the oxide's cation, in a stack of orthorhombic Hf₀.₅Zr₀.₅O₂ between TiN(111) electrodes with 5.6 more O per nm², by its depth", "XPS lines: Impurities in place of the oxide's cation at interface 2, in a stack of orthorhombic Hf₀.₅Zr₀.₅O₂ between TiN(111) electrodes with 5.6 more O per nm², by the element", "XPS lines: Si in place of the oxide's cation at the interface, for orthorhombic Hf₀.₅Zr₀.₅O₂ between electrodes, by the electrode"], "model": "The clean cell has 374 atoms and an area of 160 Å², with sides of 15.2 and 10.5 Å. It repeats the electrode and the oxide with no vacuum, so it's a shorted capacitor with two interfaces, whose outer planes of metal are 18.1 Å apart. The electrode is 7 atomic planes of rock-salt TiN(111), ending in Ti. It's strained by +1.6% and +1.3% in the plane, to fit the oxide, which has r²SCAN's lattice. The oxide has 9 O atoms beyond its formula for each interface. Its interior is polarised across the layers, from interface 2 towards interface 1, and its planes of Hf and Zr alternate. From interface 1 to 2, its planes of 12 cations have 20, 24, 25, 24, 24, 24 and 21 O atoms before, between and after them. The oxide's first layer at interface 1 is polarised the other way, which makes a head-to-head wall about 5 Å in, with an extra O atom. The learned potential PET-MAD annealed its faces from 2200 K, with springs that kept the electrode whole and the layers from mixing. r²SCAN took the lowest of 3 such stacks, tried 14 local disturbances on it (none of the last round lowered it by over 0.06 eV), and relaxed its atoms and period. It is one model, and a real interface has many structures. The Zr atoms at the head-to-head wall can trap electrons, which then count in the charge state of a defect beside them.", "method": "XPS binding energies by ΔSCF in VASP 6.6.1, with plane waves to 420 eV and PAW potentials, in the meta-GGA r²SCAN, the meta-GGA LAK and the GGA PBEsol, each self-consistent. A binding energy is the total energy with one core electron taken from one atom, less the ground state's, with the atoms held. The valence electrons relax about the hole. The hole is spherical and has no spin, and the other core electrons are frozen, so there are no multiplets, spin–orbit splittings, satellites or widths. The structures were relaxed beforehand in our DFT code's r²SCAN. The runs have the one k-point (¼, ¼, 0), 0.2 eV of Gaussian smearing and no spin. The electron goes to the Fermi level, so the cell stays neutral. The hole's periodic images are removed by this study's own model of a Gaussian charge between grounded plates, with the oxide's calculated optical permittivity. The metal's electrons screen the hole, partly on its own atom, whose gain is counted in the bands within about 1 eV of the Fermi level. Holes are made only in the metal and within about 5.5 Å of it, since in so small a cell a further one and its images can pull the oxide's conduction band down to the Fermi level. The defect has the lowest form that a search found near its site, from starts that were built by rule or proposed by learned potentials. It's named as it was built, and its bonds show what it became. Only a few of the added and near atoms have a hole. Most near ones were picked for a bond to an added atom or for the largest change of their potential in our DFT code, so they aren't typical. The Fermi level sets its charge. Its own images are removed by that model too, with the static permittivity and a charge that is fitted to the far atoms' levels. The PAW files are Hf_sv_GW, N, O, Si_GW, Ti_sv and Zr_sv. Where mixing didn't settle, a run went on by direct minimisation, and any error from FEXCP is that first try's.", "known_errors": "Against measurements, this study's HSE06 values (r²SCAN's at metals) were off on average by 0.32 eV (28.4%) in 55 shifts of atoms at interfaces or defects (with the right sign in 50 of the 51 of 0.3 eV or more), 0.33 eV (12.1%) in 16 shifts between layers (with the right sign in 16 of the 16 of 0.3 eV or more) and 0.42 eV (42% of a typical shift of 1 eV) in 38 lines counted from another element's or from a metal's Fermi level. Our marks are 25% with nine right signs in ten for each of the first two groups, and 0.5 eV for the third. By those, the first misses. Without GeO₂'s values, whose miss led us to change Ge's PAW file, the first group was 0.29 eV (26.6%) off, and the first misses. 49 more measured values have no calculated one. A measured peak's assignment to a bonding is itself often inferred, and some were measured on another shell, as Ga's and Ge's 3d. Of the shifts in the first two groups, Si's 36 were 0.20 eV (10.8%) off; O's 12 were 0.50 eV (32.1%) off. As a test of the frozen core, HSE06's shifts between gas molecules were set against all-electron ΔSCF in PySCF: Si 2p was, on average over 5 shifts, 0.26 eV (12%) too large; O 1s was, on average over 15 shifts, 0.02 eV (1%) off. The oxide's binding energies include this model's interface dipole, and are probably too high: against 18 measurements, such stacks' barriers for electrons in our DFT code's HSE06 were 0.8 eV off on average (25%) with oxidised interfaces and 1.3 eV (42%) with stoichiometric ones, mostly too low. In r²SCAN, in two stacks on Ru, a 4 × 4 mesh of k-points lowered the metal's line by 0.12 to 0.13 eV, which can be most of a metal atom's shift, and six of the oxide's by up to 0.06 eV (6% of a shift of 1 eV). In four stacks, twice the area moved eight of the oxide's lines by −0.07 to +0.12 eV. It raised most those whose hole draws part of an electron into the oxide, as happens where the barrier is low. ", "notes": ["The oxide's first layer at interface 1 is polarised the other way, which makes a head-to-head wall about 5 Å in, with an extra O atom. The Zr atoms at the head-to-head wall can trap electrons, which then count in the charge state of a defect beside them.", "No value is given where the hole and its periodic images pull an empty level of the oxide down to the Fermi level, and so draw electrons from the metal, which sudden photoemission need not do. That is so in r²SCAN, LAK and PBEsol for O186 in the clean stack and O174 in the clean stack."], "conventions": "A shift is positive where the binding energy is higher, and counts from a layer's mean line in the clean stack: O 1s from that of the orthorhombic Hf₀.₅Zr₀.₅O₂. A mean line is that of the layer's regular inner atoms, with their mean initial state and the mean screening of up to three of them. In the oxide they are those 3 to 5.5 Å from the metal, which screens them more than it would a thick film, and so unevenly that this zero is uncertain by a few tenths of an eV. A shift's initial-state part is that of the core's Kohn–Sham level in the ground state, and its final-state part is the rest, which comes from how the hole is screened. Each binding energy is calculated as a difference from the same line in a gas, and put on an absolute scale by the measured Si 2p at 107.3 eV in SiH₄ (as given in Ozaki, arXiv:1607.05544, 2016) and O 1s at 539.9 eV in H₂O (as given in Huang, J. Chem. Theory Comput., 20, 7990, 2024). A shift uses no measured value. Bader charges are our DFT code's, in r²SCAN, without the hole. Atoms keep their numbers in the clean stack. A depth counts from the plane that divides two layers, which an interface's own atoms can lie on either side of. Added atoms follow the last. A change is an atom's binding energy with the defect, less its own in the clean stack. Places in Å count from the defect's centre, with z across the layers.", "mean_lines_of_the_clean_stack": [{"line": "O 1s", "layer": "orthorhombic Hf₀.₅Zr₀.₅O₂", "inner_atoms": 49, "of_which_a_hole_counts_in_the_mean": 1, "shift_eV": "the zero", "O 1s binding energy from the Fermi level, eV": {"r²SCAN": 531.78, "LAK": 531.75, "PBEsol": 531.77}, "standard_deviation_of_their_initial_state_shifts_in_PBEsol_eV": 0.37, "part of the line that is screening by the other layers, in the continuum model, eV": -0.31}], "the_same_atoms_in_the_clean_stack": [{"atom": "O329", "place": "3.7 Å into the orthorhombic Hf₀.₅Zr₀.₅O₂ from the electrode's outer plane at interface 2", "bonds_angstrom": {"Hf306": 2.053, "Zr343": 2.111, "Zr342": 2.139}, "bond_angles_degrees": [109, 122, 128], "bader_charge": -1.34, "O 1s shift, eV": {"r²SCAN": -0.67, "LAK": -0.66, "PBEsol": -0.66}, "parts_of_PBEsol's_shift_eV": {"initial_state": -0.64, "final_state": -0.02}, "O 1s binding energy from the Fermi level, eV": {"r²SCAN": 531.11, "LAK": 531.09, "PBEsol": 531.11}, "its_gain_of_electrons_with_the_hole_in_r²SCAN": 0.0}, {"atom": "O319", "place": "4.1 Å into the orthorhombic Hf₀.₅Zr₀.₅O₂ from the electrode's outer plane at interface 2", "bonds_angstrom": {"Hf305": 2.117, "Zr337": 2.148, "Zr342": 2.258, "Hf303": 2.278}, "bader_charge": -1.37, "O 1s shift, eV": {"r²SCAN": -0.08, "LAK": -0.08, "PBEsol": -0.08}, "parts_of_PBEsol's_shift_eV": {"initial_state": -0.1, "final_state": 0.02}, "O 1s binding energy from the Fermi level, eV": {"r²SCAN": 531.7, "LAK": 531.67, "PBEsol": 531.69}, "its_gain_of_electrons_with_the_hole_in_r²SCAN": 0.0}], "with_the_defect": [{"place": "3.2 Å into the orthorhombic Hf₀.₅Zr₀.₅O₂ from the electrode's outer plane at interface 2", "new_bonds_angstrom": {"O316–Si375": 1.66, "O329–Si375": 1.65, "O330–Si375": 1.64, "O368–Si375": 1.62}, "broken_bonds_angstrom": {"O316–Zr339": 2.86}, "atoms_with_a_hole": [{"atom": "Si375", "which": "added", "place": "3.2 Å into the orthorhombic Hf₀.₅Zr₀.₅O₂ from the electrode's outer plane at interface 2", "bonds_angstrom": {"O368": 1.625, "O330": 1.644, "O329": 1.649, "O316": 1.659}, "bader_charge": 3.31, "Si 2p binding energy from the Fermi level, eV": {"r²SCAN": 103.39, "LAK": 103.59, "PBEsol": 103.05}, "its_gain_of_electrons_with_the_hole_in_r²SCAN": 0.05}, {"atom": "O329", "which": "bonded to the added Si", "place": "3.8 Å into the orthorhombic Hf₀.₅Zr₀.₅O₂ from the electrode's outer plane at interface 2", "bonds_angstrom": {"Si375": 1.649, "Zr343": 2.113, "Hf306": 2.117}, "bond_angles_degrees": [105, 124, 129], "bader_charge": -1.53, "O 1s shift, eV": {"r²SCAN": 0.46, "LAK": 0.53, "PBEsol": 0.4}, "parts_of_PBEsol's_shift_eV": {"initial_state": -0.21, "final_state": 0.61}, "O 1s binding energy from the Fermi level, eV": {"r²SCAN": 532.24, "LAK": 532.28, "PBEsol": 532.17}, "its_gain_of_electrons_with_the_hole_in_r²SCAN": 0.0, "change_eV": {"r²SCAN": 1.13, "LAK": 1.19, "PBEsol": 1.06}, "parts_of_PBEsol's_change_eV": {"initial_state": 0.43, "final_state": 0.63}}, {"atom": "O319", "which": "3.1 Å from the defect's centre", "place": "4.2 Å into the orthorhombic Hf₀.₅Zr₀.₅O₂ from the electrode's outer plane at interface 2", "bonds_angstrom": {"Hf305": 2.016, "Zr337": 2.031, "Hf303": 2.154}, "bond_angles_degrees": [109, 112, 128], "bader_charge": -1.3, "O 1s shift, eV": {"r²SCAN": -0.63, "LAK": -0.59, "PBEsol": -0.6}, "parts_of_PBEsol's_shift_eV": {"initial_state": -0.72, "final_state": 0.12}, "O 1s binding energy from the Fermi level, eV": {"r²SCAN": 531.16, "LAK": 531.16, "PBEsol": 531.17}, "its_gain_of_electrons_with_the_hole_in_r²SCAN": 0.0, "change_eV": {"r²SCAN": -0.55, "LAK": -0.52, "PBEsol": -0.52}, "parts_of_PBEsol's_change_eV": {"initial_state": -0.61, "final_state": 0.09}}], "near_atoms_angstrom": {"Si375": [0.0, 0.0, 0.0], "O368": [-0.06, 0.21, 1.61], "O330": [0.96, -1.22, -0.54], "O329": [0.78, 1.31, -0.63], "O316": [-1.41, 0.27, -0.82], "Hf306": [-0.39, 1.9, -2.3], "O319": [-1.67, -2.35, -1.07], "O294": [0.63, 0.16, -3.08], "O355": [-1.51, -2.19, 1.88], "Hf307": [2.25, -0.71, -2.25], "O348": [1.66, -2.1, 1.96], "Ti15": [0.06, -1.28, 3.06], "Zr343": [2.38, 2.32, 0.31], "O372": [0.99, 2.75, 1.77], "O309": [3.29, 0.6, -0.98], "O320": [-1.52, 3.01, -0.93], "O351": [-2.91, 0.72, 1.88]}, "PBEsol's initial-state changes of the near atoms' lines, with no hole, eV": {"O368 1s": 0.03, "O330 1s": 0.22, "O329 1s": 0.43, "O316 1s": 0.08, "Hf306 4f": -0.01, "O319 1s": -0.61, "O294 1s": 0.01, "O355 1s": -0.42, "Hf307 4f": 0.15, "O348 1s": -0.12, "Ti15 2p": 0.26, "Zr343 3d": -0.01, "O372 1s": 0.04, "O309 1s": 0.02, "O320 1s": -0.04, "O351 1s": -0.02}}], "agreement_of_the_functionals_on_the_changes": {"margin": 0.1, "all methods": {"on_each_atom's_sign": {"agree": 2, "disagree": 0}, "on_each_pair's_order": {"agree": 1, "disagree": 0}}, "LAK against r²SCAN": {"on_each_atom's_sign": {"agree": 2, "disagree": 0}, "on_each_pair's_order": {"agree": 1, "disagree": 0}, "mean_difference": 0.045, "mean_absolute_difference_as_percent_of_the_mean_size": 5.4, "mean_absolute_difference_in_changes_between_atoms_as_percent_of_their_mean_size": 1.8}, "PBEsol against r²SCAN": {"on_each_atom's_sign": {"agree": 2, "disagree": 0}, "on_each_pair's_order": {"agree": 1, "disagree": 0}, "mean_difference": -0.02, "mean_absolute_difference_as_percent_of_the_mean_size": 6.0, "mean_absolute_difference_in_changes_between_atoms_as_percent_of_their_mean_size": 6.0}}, "median minutes for one hole on 32 CPUs, with each functional starting from the last one's orbitals": {"PBEsol": 24.6, "r²SCAN": 17.6, "LAK": 18.7}, "run_times": ["single points of the ground state in VASP, in PBEsol, then r²SCAN, then LAK, 2 runs (374 atoms): 4,543 to 6,485 s each on 32 vCPUs (AMD EPYC).", "single points with a core hole in VASP, in PBEsol, then r²SCAN, then LAK, 8 runs (374 atoms): 2,534 to 10,112 s each on 32 vCPUs (AMD EPYC, Intel Xeon)."]}